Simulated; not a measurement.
{"formula": "RbHoTe2", "space_group": "R-3m", "property": "electric field gradients and quadrupole couplings", "method": {"name": "r²SCAN+rVV10", "program": "our DFT code", "known_error": "In our tests on 74 crystals, 83 quadrupole couplings of various elements lay typically 10% from the measured ones, and within 25% four times in five, though small ones can be far off."}, "notes": ["The gradients are for atoms at rest. Vzz is the tensor's principal value of largest size. A coupling is the size of eQVzz/h, for the isotope's tabulated quadrupole moment Q (Stone, IAEA, INDC(NDS)-0833, 2021).", "Spin–orbit coupling is left out, which can move the gradients at and beside Te. In our tests it moved some heavy elements' by next to nothing, and Bi's in Bi₂Se₃ by over half.", "Any hyperfine field from the 4f moments of Ho is left out.", "The remaining notes are on the crystal's structure and ground state.", "Ho is calculated as trivalent, with its 4f electrons held in the core, so their moment and levels are left out. Its PAW file is pslibrary's, regenerated with an added f projector that was set by agreement with VASP.", "The gap in r²SCAN+rVV10 is typically 20 to 30% too narrow, by our tests.", "With spin–orbit coupling a gap in r²SCAN+rVV10 is usually too narrow, so it needn't be nearer the real one than the gap without.", "The ground state's values with spin–orbit coupling are our DFT code's without it, plus the changes that VASP finds in r²SCAN, since our DFT code can't add it with our PAW files that hold 4f electrons in the core."], "caution": "The crystal's structure or ground state is in some doubt; see the notes after the results.", "structure": {"cell": {"a": 4.459, "c": 25.293}, "sites": [["Rb", "3a", 0, 0, 0], ["Ho", "3b", 0, 0, 0.5], ["Te", "6c", 0, 0, 0.2336]], "relaxed_in": "r²SCAN+rVV10", "starting_structure": "a calculated one, made by putting other elements into a structure from the Materials Project or the Crystallography Open Database and relaxing it with the learned potential PET-OMat"}, "values": {"sites": {"Rb": {"Vzz_1e21_V_per_m2": -3.63, "asymmetry": 0.0, "Vzz_axis": "along c", "isotope": "87Rb", "quadrupole_coupling_size_MHz": 11.7, "highest_NQR_line_MHz": 5.87}, "Ho": {"Vzz_1e21_V_per_m2": null}, "Te": {"Vzz_1e21_V_per_m2": -0.64, "asymmetry": 0.0}}}, "ground_state": {"method": "r²SCAN+rVV10", "program": "our DFT code", "energy_above_hull_meV_per_atom": 0, "magnetic_order_without_4f_moments": "none"}, "notes_on_the_results": {"notes": ["In 10²¹ V/m², Vzz comes out as +0.27 (asymmetry 0.00) at Ho. That isn't given as a value, since the 4f electrons are frozen as a round shell, which leaves out their own gradient.", "The remaining notes are on the crystal's structure and ground state.", "An estimate puts this formula's other structure higher. It rests on a stored DFT result in our DFT code's r²SCAN, shifted by a fit to the scale of our DFT code's r²SCAN+rVV10. Only the shift depends on a structure that a learned potential relaxed.", "The ground state's band edges weren't searched for again with spin–orbit coupling, so its gap with that may be too wide."]}, "run_times": {"this_property": ["Our DFT code, r²SCAN+rVV10 single point with electric field gradients (4 atoms, 338 k-points): 14 s on 4 vCPUs (Intel Xeon)."]}}